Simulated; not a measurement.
{"formula": "AgHf4N3", "space_group": "R-3m", "property": "electric field gradients and quadrupole couplings", "method": {"name": "r²SCAN", "program": "dft", "known_error": "In our tests on 74 crystals, 83 quadrupole couplings of various elements lay typically 10% from the measured ones, and within 25% four times in five, though small ones can be far off."}, "notes": ["The gradients are for atoms at rest. Vzz is the tensor's principal value of largest size. A coupling is the size of eQVzz/h, for the isotope's tabulated quadrupole moment Q (Stone, IAEA, INDC(NDS)-0833, 2021). A site's number counts its element's sites in the structure's order.", "Spin–orbit coupling is left out, which can move the gradients at and beside Hf. In our tests it moved some heavy elements' by next to nothing, and Bi's in Bi₂Se₃ by over half."], "caution": "Some of these results are doubtful; see the notes after them.", "structure": {"cell": {"a": 3.203, "c": 37.303}, "sites": [["Ag", "3a", 0, 0, 0], ["Hf", "6c", 0, 0, 0.1304], ["Hf", "6c", 0, 0, 0.3961], ["N", "3b", 0, 0, 0.5], ["N", "6c", 0, 0, 0.236]], "relaxed_in": "r²SCAN", "starting_structure": "a calculated one, made by putting other elements into a structure from the Materials Project or the Crystallography Open Database and relaxing it with the learned potential PET-OMat"}, "values": {"sites": {"Ag": {"Vzz_1e21_V_per_m2": -11.5, "asymmetry": 0.0}, "Hf1": {"Vzz_1e21_V_per_m2": 0.14, "asymmetry": 0.0, "isotope": "177Hf", "quadrupole_coupling_size_MHz": 11.0, "highest_NQR_line_MHz": 2.36}, "Hf2": {"Vzz_1e21_V_per_m2": 11.9, "asymmetry": 0.0, "isotope": "177Hf", "quadrupole_coupling_size_MHz": 970, "highest_NQR_line_MHz": 208}, "N1": {"Vzz_1e21_V_per_m2": -0.45, "asymmetry": 0.0, "Vzz_axis": "along c", "isotope": "14N", "quadrupole_coupling_size_MHz": 0.221, "highest_NQR_line_MHz": 0.166}, "N2": {"Vzz_1e21_V_per_m2": -0.21, "asymmetry": 0.0, "Vzz_axis": "along c", "isotope": "14N", "quadrupole_coupling_size_MHz": 0.105, "highest_NQR_line_MHz": 0.079}}}, "ground_state": {"method": "r²SCAN", "program": "dft", "energy_above_hull_meV_per_atom": 70, "magnetic_order": "none"}, "notes_on_the_results": {"notes": ["By Löwdin's projections, N1's p orbital along the axis of Vzz holds 1.44 electrons, and the two across it 1.42 each on average; N2's p orbital along the axis of Vzz holds 1.41 electrons, and the two across it 1.40 each on average. These counts move charge from anions to cations, so they compare only between sites with like neighbours, and to about 0.03 electron. In our tests an imbalance of under 0.2 electron followed the gradient poorly.", "At Ag, Hf1 and Hf2, a coarser mesh of k-points may change the gradient by up to a quarter, or by 0.04 × 10²¹ V/m² where it is small."]}, "run_times": {"this_property": ["r²SCAN single point with electric field gradients, 2 runs (8 atoms): 11 s (2,000 k-points) and 28 s (4,563 k-points) on 16 vCPUs (AMD EPYC).", "r²SCAN single point (8 atoms, 1,024 k-points): 29 s on 4 vCPUs (AMD EPYC).", "Together these used 12 vCPU-minutes."]}}